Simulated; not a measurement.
{"formula": "YCo2Zn3", "space_group": "Imma", "property": "orbital make-up of the electronic states", "method": {"name": "r²SCAN, with Löwdin's projections of the states", "program": "our DFT code", "known_error": "In our tests on 61 crystals, our DFT code and VASP agreed within 0.05 eV on a centre and 1 point on a share nine times in ten, but another choice of orbitals often changes a share by 10 to 60% of itself, and typically moves a centre by 0.1 eV, or by 0.3 for an early metal's d and 0.7 for a metal's p."}, "notes": ["Our DFT code projects the states on free atoms' orbitals, made orthogonal by Löwdin's method, and our own script averages over energy, so counts and shares are approximate.", "A shell's centre is the mean energy of the middle 80% of its filled states, over all its element's atoms, and its marks are the means around their 10% and 90% points. Its count includes its share of the bonds, so a formally empty shell has one too.", "In our tests against measurement (in arXiv:1505.05245 and arXiv:2007.11150), r²SCAN put the d states of Zn and Cd 1.6 to 3.2 eV too high.", "Energies are from the Fermi level, and states are counted down to −12 eV, or −17 for Y 4d and Zn 3d. A shell may have gaps between its marks, so its centre is a mean and needn't be a level. Weight in a distant band can pull a mark far out, and the centre too.", "Densities of states are of both spins, and are converged to about 5%, except beside narrow peaks and in dips. Those at the Fermi level are averaged over about 0.1 eV, so beside a steep edge they take in its tail.", "The rest of the states lies in shells that aren't named, such as most elements' outer s, or in no orbital, as between the atoms. Most metals' empty p shells aren't projected on, so their neighbours' counts and shares take in part of that weight.", "The d shell of Y is wide enough to take in part of the neighbours' states, so its weight in the filled states and at the Fermi level can be too high.", "The remaining notes are on the crystal's structure and ground state.", "r²SCAN puts the magnetic metals Cr, Fe and Co too low in energy beside many of their compounds, so one that has been made can seem unstable, most of all where that element is among its competing phases.", "r²SCAN can give a metal moments that are too large, or that the real one lacks, and can choose the wrong order."], "caution": "The crystal's structure or ground state is in some doubt; see the notes after the results.", "structure": {"cell": {"a": 8.181, "b": 8.873, "c": 5.086}, "sites": [["Y", "4e", 0, 0.25, 0.7294], ["Co", "8h", 0, 0.0748, 0.2029], ["Zn", "4c", 0.25, 0.25, 0.25], ["Zn", "8f", 0.2651, 0, 0]], "relaxed_in": "r²SCAN", "starting_structure": "a calculated one from the Alexandria database"}, "values": {"filled_shells": {"Y 4d": {"electrons_per_atom": 2.5, "centre_eV": -2.31, "lower_mark_eV": -6.2, "upper_mark_eV": -0.4}, "Co 3d": {"electrons_per_atom": 8.0, "centre_eV": -1.98, "lower_mark_eV": -3.4, "upper_mark_eV": -0.6}, "Zn 3d": {"electrons_per_atom": 10.0, "centre_eV": -7.4, "lower_mark_eV": -7.9, "upper_mark_eV": -6.9}}, "states_at_the_fermi_level_per_eV_per_atom": 0.44, "mean_states_per_eV_per_atom_in_ranges_from_the_fermi_level": {"−1.5 to 0 eV": 0.91, "−0.3 to 0 eV": 0.65, "0 to 0.3 eV": 0.51, "0 to 1.5 eV": 0.6}, "shares_at_the_fermi_level_percent": {"Co 3d": 41, "Y 4d": 25, "Zn 3d": 1, "the rest": 33}, "states_at_the_fermi_level_per_eV_per_atom_of_its_element": {"Y 4d": 0.67, "Co 3d": 0.53, "Zn 3d": 0.012}}, "ground_state": {"method": "r²SCAN", "program": "our DFT code", "energy_above_hull_meV_per_atom": 83, "magnetic_order": "ferromagnetic", "kind_of_order_is_decided_in_this_method": false}, "notes_on_the_results": {"notes": ["Within 1.5 eV of the Fermi level the density of states, per eV and atom and averaged over about 0.1 eV, is highest (1.15) at −1.25 eV. Within 1.5 eV of the Fermi level it is lowest (0.44) at the Fermi level.", "The remaining notes are on the crystal's structure and ground state.", "The crystal's relaxation began in space group P6/mmm with 6 atoms in the primitive cell, and didn't keep that symmetry.", "The magnetic order is undecided, since an order that lay near or below parallel spins in rougher runs has no final run on this structure."]}, "run_times": {"this_property": ["Our DFT code, r²SCAN single point with density of states (24 atoms, 144 k-points, 968-point k-mesh for the density of states, spin-polarised): 9.5 min on 16 vCPUs (AMD EPYC)."]}}